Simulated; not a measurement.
{"formula": "SrIrF6", "space_group": "R-3", "property": "Mössbauer parameters", "of": {"nucleus": "193Ir"}, "method": {"name": "r²SCAN", "program": "dft", "known_error": "These runs use the DFT code's usual PAW data, as the ground state did."}, "notes": ["The hyperfine field rests on the calculated magnetic order, leaves out its orbital and dipolar parts, which can be as large, and isn't given as a value. It has hardly been tested at this nucleus, and may be several times off.", "Spin–orbit coupling is left out, which can move the gradients at and beside Ir. In our tests it moved some heavy elements' by next to nothing, and Bi's in Bi₂Se₃ by over half.", "The gradients are those of the magnetic state, whose order, uneven filling of the orbitals or slight distortion can give a site a gradient or an asymmetry that the structure's symmetry forbids.", "The gradient at Ir depends on how its open d shell is filled, which spin–orbit coupling, left out here, can change. In our tests on four salts of Fe with nearly degenerate d orbitals, the splittings were mostly 1.6 to 3 times too large.", "The remaining notes are on the crystal's structure and ground state.", "The magnetic orders were compared without spin–orbit coupling, which is strong on Ir, and can change which is lowest.", "r²SCAN can choose the wrong magnetic order, or give one to a crystal that really has none."], "caution": "The crystal's structure or ground state is in some doubt; see the notes after the results.", "values": {"sites": {"Ir": {"isomer_shift_mm_per_s": -1.73, "quadrupole_splitting_mm_per_s": 7.12, "Vzz_1e21_V_per_m2": 46.2, "asymmetry": 0, "Vzz_axis": "along c", "contact_hyperfine_field_T": null}}}, "structure": {"cell": {"a": 5.367, "c": 15.368}, "sites": [["Sr", "3a", 0, 0, 0], ["Ir", "3b", 0, 0, 0.5], ["F", "18f", -0.0328, 0.3531, 0.9084]], "relaxed_in": "r²SCAN", "starting_structure": "a calculated one from the Open Quantum Materials Database"}, "ground_state": {"method": "r²SCAN", "program": "dft", "energy_above_hull_meV_per_atom": 34, "magnetic_order": "ferromagnetic", "kind_of_order_is_decided_in_this_method": false}, "notes_on_the_results": {"notes": ["The parameters are for atoms at rest. Velocities are for the γ ray of 73 keV. The splitting has the sign of eQVzz, for the ground level's tabulated quadrupole moment Q of +751 mb (Stone, IAEA, INDC(NDS)-0833, 2021).", "At Ir the calculation gives a contact hyperfine field of −47.7 T, counted as positive along the crystal's net spin moment.", "By Löwdin's projections in the DFT code, Ir's d orbitals hold 6.70 electrons, and dxy + dx²−y² − (dxz + dyz)/2 − dz² is +0.64, with z along the axis of Vzz. These counts move charge from anions to cations, so they compare only between sites with like neighbours, and to about 0.03 electron. A positive imbalance makes Vzz more positive, but uneven p orbitals, which aren't counted, often outweigh it.", "The isomer shift is against Ir metal, from the density at the nucleus by a straight line that is fitted to the measured shifts of 7 sites. So few sites make the known error itself unsure, and five of them are complex ions, which we calculated in salts of our own choice.", "The remaining notes are on the crystal's structure and ground state.", "The crystal lies 34 meV per atom above another structure of this formula, one built by analogy with a form of BaIrF₆, in space group P-1.", "The magnetic order is undecided, since the lowest states are too close to rank with confidence.", "The gap depends on the order: in r²SCAN and on the same k-points, another state, with opposed spins and no net moment, has a gap that is 0.09 eV wider.", "Without a U, the gap in r²SCAN of a compound with moments on an open d shell can be several times too narrow.", "We don't give the band gap with spin–orbit coupling, which is in doubt."]}, "run_times": {"this_property": ["r²SCAN single point with electric field gradients (8 atoms, 400 k-points, spin-polarised): 72 s on 4 vCPUs (Intel Xeon).", "r²SCAN single point (8 atoms, 400 k-points, spin-polarised): 29 s on 4 vCPUs (AMD EPYC).", "Together these used 6.7 vCPU-minutes."]}}